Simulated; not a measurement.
{"formula": "Cu3AgAl2", "space_group": "C2/c", "property": "Bader charges", "method": {"name": "r²SCAN, with Bader's analysis of the density", "program": "our DFT code", "known_error": "In our tests on over 100 crystals, our DFT code's and VASP's mean charges of an element differed by 0.01 e in the median, and by about 0.3 e at most, in perchlorates, where our DFT code's match a calculation with all the electrons."}, "notes": ["Sites are numbered by element in the order of the structure's list, and are given only where an element's atoms differ by 0.05 e or more.", "A Bader charge is not an oxidation state: in a salt it's usually smaller, and in an alloy it also counts how the atoms share the space.", "Our own script averages the atoms' charges, and gives any maximum of the density on a bond between two like atoms of a non-metal or metalloid to those atoms.", "Electrons between the atoms, as in an electride, count as an atom's unless the density has a maximum there."], "values": {"mean_charges_e": {"Cu": -0.49, "Ag": -1.16, "Al": 1.31}, "charges_of_unlike_sites_e": {"Cu1": -0.4, "Cu2": -0.53}, "mean_basin_volumes_Å3": {"Cu": 14.2, "Ag": 19.6, "Al": 9.0}}, "structure": {"cell": {"a": 5.244, "b": 7.718, "c": 8.328, "beta": 107.48}, "sites": [["Cu", "4e", 0, 0.1237, 0.25], ["Cu", "8f", 0.1597, 0.1245, 0.5684], ["Ag", "4e", 0, 0.6258, 0.25], ["Al", "8f", 0.173, 0.3748, 0.0978]], "relaxed_in": "r²SCAN", "starting_structure": "a calculated one from the Alexandria database"}, "ground_state": {"method": "r²SCAN", "program": "our DFT code", "energy_above_hull_meV_per_atom": 90, "magnetic_order": "none"}, "notes_on_the_results": {"notes": ["The remaining notes are on the crystal's structure and ground state.", "The crystal's structure is within 0.1 Å of space group Fddd."]}, "run_times": {"this_property": ["Our DFT code, r²SCAN single point with Bader charges (12 atoms, 600 k-points): 24 s on 16 vCPUs (Intel Xeon)."]}}